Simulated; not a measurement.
{"formula": "Cr2GaC", "space_group": "P6_3/mmc", "property": "the elastic constants, and the bulk, shear and Young's moduli", "method": {"name": "small strains, starting from the crystal as relaxed in revPBE", "program": "our DFT code", "run_in": "revPBE", "as_run": ["Our DFT code strained the relaxed crystal, in revPBE."], "in_general": "The cell is strained slightly along each independent direction, its atoms are relaxed, and the elastic constants are read from the stresses, in the ground state's own method and magnetic order. The moduli are Hill's means for a dense polycrystal at 0 K. They say how a perfect crystal gives at first, and nothing of when it yields or breaks. Our DFT code, VASP or ABINIT gives the forces and stresses, and our own scripts fit the constants to them. Outside our DFT code they also relax the atoms, and they correct VASP's stress for its cutoff."}, "notes": ["Our DFT code strained the relaxed crystal, in revPBE."], "values": {"bulk_modulus_in_GPa": 153, "shear_modulus_in_GPa": 108, "Young's_modulus_in_GPa": 263}, "structure": {"cell": {"a": 2.896, "c": 12.615}, "sites": [["Cr", "4f", "1/3", "2/3", 0.5842], ["Ga", "2c", "1/3", "2/3", 0.25], ["C", "2a", 0, 0, 0]], "relaxed_in": "revPBE", "starting_structure": "a calculated one from the Materials Project"}, "notes_on_the_results": {"notes": ["Elastic constants in GPa (atoms relaxed under strains of about 2%, x along a and y in the plane of a and b, averaged over magnetic domains): C₁₁ = 289, C₁₂ = 67.9, C₁₃ = 92.7, C₃₃ = 293, C₄₄ = 113.", "A polycrystal, by Hill's mean: bulk modulus 153 GPa, shear modulus 108 GPa, Young's modulus 263 GPa, Poisson's ratio 0.21."]}, "run_times": {"this_calculation": ["Our DFT code, revPBE relaxation in a fixed cell for the elastic constants, 7 runs (16 atoms, 1,430 k-points, spin-polarised): from 55 s (3 steps) to 3.9 min (4 steps) on 16 vCPUs (AMD EPYC), summing to 19 min."]}}